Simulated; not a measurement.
{"guest": "W", "face": "TiN(100)", "about": "W in place of N, from the face inwards. That bears on whether it gathers at the face of a growing film of TiN, or is buried in it.", "method": "Plane-wave PAW DFT in VASP 6.6.1, with its usual datasets at 450 eV. rev-vdW-DF2 made the structures, from the proposals of the learned potential PET-MAD. RPBE, BEEF-vdW and r²SCAN+rVV10 are single points on those, with all lengths scaled to each one's own lattice. The face is an ideal one, in a small cell with no other defect, and energies are electronic unless they say otherwise. The slab is Ti48N48, 10.6 Å thick with its lowest 32 atoms held, in a cell of 0.72 nm² by 24.1 Å. Its k-mesh is 3×3 for structures and 4×4 shifted for energies, which are extrapolated from a Gaussian smearing of 0.2 eV, and have a dipole correction. The slab's runs have no spin, and each state was tested for a magnet from one start in rev-vdW-DF2. Against rev-vdW-DF2's, lengths are +1.1% in RPBE, +0.6% in BEEF-vdW, +0.0% in r²SCAN+rVV10. The guest is counted from solid W, and the atom that it replaces from NH3 less 3/2 H2, in the gas, which needn't be in equilibrium with this compound.", "search": "One N atom was replaced in each of 3 of its planes. At each site, PET-MAD relaxed 32 starts up to 1.5 Å off the site, and DFT the lowest one or two that stayed within 2.4 Å of it and left the other atoms on theirs. Any structure in which whole planes of the film had slid was set aside, even if lower, since these values are for the unfaulted film. The guest may be lower between the atoms, on top of the face, or where a neighbour has filled the site, none of which is sought here, and nor is any barrier.", "known_errors": ["Our check against measurements, mostly quoted ones, had only lone atoms in pure metals, with no halogen and only two on a lattice site. It added the interstitials' zero-point energies. For the deepest H's energy against the enthalpy of solution in the bulk, in 14 cases (H), rev-vdW-DF2 was off by a mean 0.11 eV (24% of their mean size), and by 21% in the changes between them, which met our mark. The first figure is 42% in RPBE, 52% in BEEF-vdW and 23% in r²SCAN+rVV10. For the face's state against the deepest, beside the enthalpy of segregation, in 15 cases (C, S, Si and H), rev-vdW-DF2 was off by a mean 0.29 eV (23% of their mean size), and by 56% in the changes between them, which missed our mark. The first figure is 25% in RPBE, 25% in BEEF-vdW and 30% in r²SCAN+rVV10. Those on a lattice site were off by 0.70 eV (50%) and 0.75 eV (79%), against measurements that we had marked beforehand as weak.", "In random samples, the differences between a case's states and tops moved by a mean 0.01 eV (1% of their mean size) and at most 0.10 eV, in 174 cases, with two more k-points each way in rev-vdW-DF2. Lone atoms' formation energies then moved by a mean 0.01 eV (1% of their mean size) and at most 0.14 eV, in 171 cases. The Bader charges' grid wasn't tested.", "Our DFT code, a second code with its own datasets, differed on the energies between states and tops by a mean 0.02 eV (1% of their mean size) and at most 0.14 eV, in 122 cases, and in r²SCAN+rVV10 by a mean 0.02 eV (1% of their mean size) and at most 0.15 eV, in 122 cases. It didn't repeat the formation energies.", "On lattice sites, a larger slab moved those differences in rev-vdW-DF2 by a mean 0.11 eV (13% of their mean size) and at most 0.53 eV, in 18 cases, and the formation energies by a mean 0.09 eV (5% of their mean size) and at most 0.59 eV, in 20 cases.", "Between the atoms, a larger slab moved those differences in rev-vdW-DF2 by a mean 0.08 eV (4% of their mean size) and at most 0.37 eV, in 9 cases, and the formation energies by a mean 0.05 eV (4% of their mean size) and at most 0.20 eV, in 9 cases.", "With three times the starts, on the same potential, 1 of 119 states and 1 of 15 tops were new or over 0.05 eV lower."], "sites": [{"site_under_the_outermost_atoms_Å": 0.0, "the_guest_lies": "beside or over the vacancy, rather than in it", "formation_energy_eV": {"rev-vdW-DF2": 5.84, "RPBE": 5.2, "BEEF-vdW": 5.58, "r²SCAN+rVV10": 6.1, "range": "0.90 eV, 16% of their mean size", "signs": "agree"}, "energy_over_that_at_4.3_Å_eV": {"rev-vdW-DF2": -5.24, "RPBE": -4.87, "BEEF-vdW": -5.04, "r²SCAN+rVV10": -5.46, "range": "0.59 eV, 11% of their mean size", "signs": "agree"}, "in_rev-vdW-DF2": {"move_off_the_site_Å": 1.12, "height_over_the_clean_face's_outermost_atoms_Å": 1.12, "nearest_neighbours_Å": {"Ti": [2.5, 2.5, 2.5, 2.5]}, "bader_charge_e": -0.99, "largest_move_of_a_film_atom_Å": 0.08, "it_and_its_neighbours_Å": "W 0.00 0.00 1.12; Ti 0.00 2.17 -0.12; Ti 2.17 0.00 -0.12; Ti 0.00 -2.17 -0.12; Ti -2.17 0.00 -0.12"}}, {"site_under_the_outermost_atoms_Å": 2.1, "the_guest_lies": "beside or over the vacancy, rather than in it", "formation_energy_eV": {"rev-vdW-DF2": 11.39, "RPBE": 10.46, "BEEF-vdW": 10.98, "r²SCAN+rVV10": 11.85, "range": "1.39 eV, 12% of their mean size", "signs": "agree"}, "energy_over_that_at_4.3_Å_eV": {"signs": "agree"}, "in_rev-vdW-DF2": {"move_off_the_site_Å": 0.82, "height_over_the_clean_face's_outermost_atoms_Å": -2.52, "nearest_neighbours_Å": {"Ti": [2.23, 2.23, 2.29, 2.56, 2.56, 2.58, 2.86], "N": [2.32, 2.34, 2.34]}, "bader_charge_e": -0.48, "largest_move_of_a_film_atom_Å": 0.55, "it_and_its_neighbours_Å": "W 0.00 0.00 -2.52; Ti 2.03 0.66 -1.88; Ti -0.66 -2.03 -1.88; Ti -0.70 0.70 -4.59; N 1.60 -1.60 -2.03; N 1.57 0.51 -4.18; N -0.51 -1.57 -4.18; Ti -0.42 2.49 -2.13; Ti -2.49 0.42 -2.13; Ti -0.40 0.40 -0.01; Ti 1.63 -1.63 -4.21"}}, {"site_under_the_outermost_atoms_Å": 4.3, "the_guest_lies": "beside or over the vacancy, rather than in it", "formation_energy_eV": {"rev-vdW-DF2": 11.08, "RPBE": 10.08, "BEEF-vdW": 10.62, "r²SCAN+rVV10": 11.56, "range": "1.48 eV, 14% of their mean size", "signs": "agree"}, "in_rev-vdW-DF2": {"move_off_the_site_Å": 0.94, "height_over_the_clean_face's_outermost_atoms_Å": -4.67, "nearest_neighbours_Å": {"N": [2.21, 2.27, 2.27], "Ti": [2.25, 2.25, 2.25, 2.7, 2.7, 2.72, 2.78]}, "bader_charge_e": -0.34, "largest_move_of_a_film_atom_Å": 0.6, "it_and_its_neighbours_Å": "W 0.00 0.00 -4.67; N -1.52 -1.52 -4.19; Ti 0.80 -1.95 -3.89; Ti -1.95 0.80 -3.89; Ti 0.82 0.82 -6.61; N -1.49 0.59 -6.27; N 0.59 -1.49 -6.27; Ti 2.60 0.52 -4.17; Ti 0.52 2.60 -4.17; Ti 0.49 0.50 -2.04; Ti -1.56 -1.56 -6.37"}}], "doubts": ["Some of these results are doubtful; see the notes after them."], "notes_on_the_results": {"doubts": ["The state at 2.1 Å may be a magnet, as its test with spin gave no usable energy.", "The state at 2.1 Å isn't the lowest that was found. A structure with one of the film's atoms moved by over 1.5 Å lies 4.84 eV lower, in rev-vdW-DF2 on the structures' mesh, and such structures weren't sought for themselves."]}, "run_times": ["rev-vdW-DF2 single points on a crystal at several volumes in VASP, 2 runs (1 to 2 atoms): 403 to 486 s each on 16 vCPUs (AMD EPYC).", "RPBE single points on a crystal at several volumes in VASP, 2 runs (1 to 2 atoms): 21 to 38 s each on 16 vCPUs (AMD EPYC).", "BEEF-vdW single points on a crystal at several volumes in VASP, 2 runs (1 to 2 atoms): 228 to 399 s each on 16 vCPUs (AMD EPYC, Intel Xeon).", "r²SCAN+rVV10 single points on a crystal at several volumes in VASP, 2 runs (1 to 2 atoms): 94 to 128 s each on 16 vCPUs (AMD EPYC).", "a search with the learned potential PET-MAD, 4 runs (96 atoms): 50 to 121 s each on 16 vCPUs (AMD EPYC).", "rev-vdW-DF2 relaxation of a slab in VASP, with the learned potential PET-MAD choosing the steps, 7 runs (96 atoms): 1,227 to 4,432 s each on 16 vCPUs (AMD EPYC, Intel Xeon).", "rev-vdW-DF2 single point on a slab in VASP, with Bader's charges by critic2, 4 runs (96 atoms): 1,274 to 1,451 s each on 16 vCPUs (AMD EPYC).", "RPBE, BEEF-vdW and r²SCAN+rVV10 single points on a slab in VASP, 4 runs (96 atoms): 5,069 to 6,830 s each on 16 vCPUs (AMD EPYC, Intel Xeon).", "rev-vdW-DF2 test for spin in VASP, 4 runs (96 atoms): 5,324 to 18,769 s each on 16 vCPUs (AMD EPYC, Intel Xeon).", "rev-vdW-DF2 relaxation of a molecule, and its single points in four functionals, in VASP, 2 runs (2 to 4 atoms): 132 to 197 s each on 16 vCPUs (AMD EPYC, Intel Xeon)."]}